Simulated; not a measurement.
{"formula": "CsAgO", "space_group": "I4/mmm", "property": "refractive index and optical absorption", "method": {"name": "r²SCAN+rVV10 by independent particles, moved to HSE06's gap, without excitons, local fields, phonons or spin–orbit coupling", "program": "dft", "known_error": "In our tests on 54 crystals with direct gaps over 1.2 eV, it missed the refractive index measured below the gap by 3% on average, while Abbe numbers were about a quarter too high, and absorption near the edge was often only half the measured."}, "notes": ["The onsets share the error of HSE06's gap. In our tests on 80 compounds of Cu or Ag, HSE06 missed the measured gap by 0.35 eV on average, and was usually too narrow.", "The remaining notes are on the crystal's structure and ground state.", "A measured crystal that otherwise matches it is reported with a distortion to a lower symmetry, which the calculated one lacks.", "r²SCAN+rVV10 puts Cu's and Ag's filled d levels too high, so such a compound's gap is typically 0.8 to 1.5 eV too narrow, and can close."], "caution": "The crystal's structure or ground state is in some doubt; see the notes after the results.", "structure": {"cell": {"a": 10.131, "c": 6.129}, "sites": [["Cs", "8i", 0.3036, 0, 0], ["Ag", "8h", 0.3572, 0.3572, 0], ["O", "8j", 0.2144, 0.5, 0]], "relaxed_in": "r²SCAN+rVV10", "starting_structure": "a measured one from the Crystallography Open Database"}, "values": {"refractive_index_at_long_wavelengths": 1.96, "electronic_permittivity": 3.86, "refractive_index_at_589_nm": 2.05, "refractive_index_at_589_nm_by_polarisation": {"across c": 2.11, "along c": 1.93}, "birefringence_at_long_wavelengths": 0.141, "birefringence_at_589_nm": 0.181, "abbe_number": null, "onset_of_direct_absorption_at_1_per_μm_eV": 3.24, "onset_above_band_gap_eV": 0.5, "onset_of_direct_absorption_at_10_per_μm_eV": 3.88, "direct_absorption_at_589_nm_per_μm": 0, "efficiency_of_an_ideal_solar_cell_0.5_μm_thick_by_direct_absorption_percent": 2.2}, "ground_state": {"method": "r²SCAN+rVV10", "program": "dft", "energy_above_hull_meV_per_atom": 0, "magnetic_order": "none"}, "notes_on_the_results": {"notes": ["Every transition is moved up by 0.95 eV, which makes the least direct gap 2.74 eV, as in HSE06. That is also its band gap.", "The transition across r²SCAN+rVV10's least direct gap, at Γ, is forbidden or nearly so: its Kane energy 2|p|²/m is under 0.01 eV. The first transition at that point whose mean Kane energy is 1 eV or more lies 0.49 eV higher.", "Direct absorption that is under 1 per μm, but can still matter in a thick piece, begins at the least direct gap of 2.74 eV.", "Some polarisation reaches 1 per μm at 3.23 eV, and at 3.98 eV all of them do, a spread of 0.75 eV. By axis, it is first reached at 3.23 eV across c and 3.98 eV along c.", "Up to 10 eV, the mean ε₂, smoothed, has a peak of 4.5 at 5.5 eV.", "The mean index rises by 0.0738 from 656 to 486 nm, for an Abbe number of 14.2, which doesn't count, since the crystal absorbs at or near those wavelengths.", "Sunlight (AM1.5G) offers 3.6 mA/cm² above the band gap of 2.74 eV, of which a film 500 nm thick on a mirror, with no reflection at its front, absorbs 1.0. With only the radiative loss of a perfect absorber with that gap, a film's efficiency would be 2.2%.", "The remaining notes are on the crystal's structure and ground state.", "The crystal's relaxation began in space group I4/m with 12 atoms in the primitive cell, and ended within 0.03 Å of the higher symmetry of space group I4/mmm.", "Learned potentials relaxed some other structures of this formula and put them higher, and DFT didn't calculate them, so one may still be lower."]}, "run_times": {"this_property": ["HSE06 single point with band energies (12 atoms, 45 k-points, bands at 4 k-points): 20 s on 16 vCPUs (AMD EPYC).", "r²SCAN+rVV10 single point with independent-particle optics, 2 runs (12 atoms, 48 k-points): 20 s (1 k-point for the optics, 22 empty bands) and 2.6 min (57 empty bands) on 4 vCPUs (AMD EPYC).", "Together these used 17 vCPU-minutes."]}}